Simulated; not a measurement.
{"formula": "VFe6Sn", "space_group": "P4/mmm", "property": "magnetocrystalline anisotropy and orbital moments", "method": {"name": "r²SCAN with spin–orbit coupling, in the projected form, by second variation, summed by tetrahedra, without the spins' canting", "program": "dft", "known_error": "On 20 ferromagnetic metals in our tests, given their measured structures and orders, it had the measured easy direction for 16 and the anisotropy constant within a factor of two for 10, but another order can reverse its sign. r²SCAN has no unique form for spins that can tilt. On 60 random magnets with small cells, in the DFT code but with smearing, older PAW data and coarser k-meshes, the spin–orbit part in its multicollinear form, which we trust less, differed from the projected form's by a median of 21%, and had the other sign for 6."}, "notes": ["The anisotropy field is 2K/M, the magnetic hardness is √(K/μ₀M²), and the bound on the energy product is for a coercivity as large as that field.", "The anisotropy is for 0 K, and includes the dipolar energy. We haven't tested the orbital moments against measurements.", "The remaining notes are on the crystal's structure and ground state.", "r²SCAN puts the magnetic metals Cr, Fe and Co too low in energy beside many of their compounds, so one that has been made can seem unstable, most of all where that element is among its competing phases. r²SCAN puts grey tin, the reference for Sn, about 0.1 eV per atom too far below white tin, the metal (against the real difference in Mehl et al., arXiv:2010.07168). So a metal's formation energy can be about 0.1 eV too high for each Sn atom, as our fit to measured intermetallics also finds, with a wide scatter. That changes its energy above the hull only where elemental Sn is a competing phase.", "r²SCAN can give a metal moments that are too large, or that the real one lacks, and can choose the wrong order."], "structure": {"cell": {"a": 4.189, "c": 5.904}, "sites": [["V", "1a", 0, 0, 0], ["Fe", "1b", 0, 0, 0.5], ["Fe", "1c", 0.5, 0.5, 0], ["Fe", "4i", 0, 0.5, 0.2329], ["Sn", "1d", 0.5, 0.5, 0.5]], "relaxed_in": "r²SCAN", "starting_structure": "a calculated one from the Open Quantum Materials Database"}, "values": {"anisotropy_constant_MJ_per_m3": 0.74, "anisotropy_energy_meV_per_magnetic_atom": 0.068, "easy_axis": "c", "direction_is_clear_of_the_k_point_error": true, "anisotropy_field_T": 1.3, "magnetic_hardness_parameter": 0.65, "bound_on_the_energy_product_kJ_per_m3": 433, "spin_magnetisation_T": 1.48, "orbital_moments_μB": {"spins along c": {"V": -0.025, "Fe1": 0.055, "Fe2": 0.047, "Fe3": 0.069, "Sn": 0.003}, "spins along a": {"V": -0.028, "Fe1": 0.061, "Fe2": 0.043, "Fe3": 0.066, "Sn": 0.001}}}, "ground_state": {"method": "r²SCAN", "program": "dft", "energy_above_hull_meV_per_atom": 86, "magnetic_order": "ferrimagnetic"}, "notes_on_the_results": {"notes": ["In the calculated order, spins are opposed in all of the Fe3–V pairs at 2.51 Å and in none of the Fe1–Fe3 pairs at 2.62 Å. An element's sites are numbered as they come in the structure. The real crystal's pattern can be another.", "Spin–orbit coupling is added to the collinear state by second variation. In r²SCAN the spin moments within atomic spheres are V −1.70, Fe1 2.87, Fe2 2.58, Fe3 2.62, Sn −0.07 μB. The magnetic atoms are taken to be those of V, Fe1, Fe2 and Fe3.", "The easy axis is c. Spins at right angles to it, along a, cost 0.068 meV per magnetic atom more, so K = 0.74 MJ/m³, to within about 0.03 from the k-points and how they are summed.", "In meV per magnetic atom, the energy along a less that along c is made of +0.060 from spin–orbit coupling in second variation with smearing, +0.006 from removing the smearing and +0.002 from the dipolar fields between the atoms (without a sample's shape). Half the change in each element's spin–orbit energy is V −0.005, Fe +0.049, Sn +0.016. That splits what two elements cause together equally between them, and would add up to the first part if second order were exact.", "Orbital moments are means over a site's atoms, projected on orthogonalised (Löwdin) atomic orbitals, in second variation, and positive where parallel to the atom's spin.", "The dipolar part is summed over the spin density of the run without spin–orbit coupling. It leaves out each atom's field on itself, taking an atom to be all the points that lie nearest to it. With touching spheres as the atoms, it would be +0.003 meV per magnetic atom, in place of +0.002.", "In its projected form, r²SCAN sees the spin density only along the direction that is being tested, so a tilt of the spins away from that direction has no exchange field. Symmetry lets the spins cant when they lie along some of these directions. The projected form leaves out the energy of that canting, which can exceed the whole anisotropy, and reverse its sign.", "The finest k-mesh has 4,536 points. The directions' energies are summed on it by tetrahedra, which have no smearing but converge more slowly with the k-mesh. The density, the spin and orbital moments and the elements' shares have a Gaussian smearing of 0.1 eV. The PAW data and the cutoff, of 561 eV, are the defaults of the DFT code."]}, "run_times": {"this_property": ["r²SCAN single point (8 atoms, 567 k-points, spin-polarised): 34 s on 4 vCPUs (Intel Xeon).", "NumPy and SciPy, dipolar sum over the spin density: 5 s on 4 vCPUs (Intel Xeon).", "r²SCAN single point with force-theorem magnetic anisotropy, continued from the converged state (8 atoms, 567 k-points, 4,536-point k-mesh for the non-self-consistent bands, spin-polarised): 7.2 min on 4 vCPUs (Intel Xeon).", "Together these used 32 vCPU-minutes."]}}